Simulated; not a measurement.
{"formula": "CuAl5Te8", "space_group": "F-43m", "property": "spin–orbit splittings at the band edges", "method": {"name": "r²SCAN with spin–orbit coupling", "program": "dft", "known_error": "In our tests on 11 semiconductors with no atom heavier than tellurium, r²SCAN's split-off energies were typically 5% under the measured ones (in Carrier and Wei, arXiv:cond-mat/0403409), while its gaps are usually too narrow, and its spin splittings have had only one test against measurement (Sakano et al., arXiv:1205.3005)."}, "notes": ["The bands, and so the gap, were made self-consistent with spin–orbit coupling, with no atom moved.", "Coordinates of k are in the reciprocal axes of the conventional cell.", "The remaining notes are on the crystal's structure and ground state.", "r²SCAN+rVV10 puts Cu's and Ag's filled d levels too high, so such a compound's gap is typically 0.6 to 1.1 eV too narrow, and can close.", "With spin–orbit coupling a gap in r²SCAN+rVV10 is usually too narrow, so it needn't be nearer the real one than the gap without."], "caution": "The crystal's structure or ground state is in some doubt; see the notes after the results.", "structure": {"cell": {"a": 11.46}, "sites": [["Cu", "4a", 0, 0, 0], ["Al", "4c", 0.25, 0.25, 0.25], ["Al", "16e", 0.632, 0.632, 0.632], ["Te", "16e", 0.3837, 0.3837, 0.3837], ["Te", "16e", 0.8704, 0.8704, 0.8704]], "relaxed_in": "r²SCAN+rVV10", "starting_structure": "a calculated one from the Alexandria database"}, "values": {"r²SCAN_gap_without_the_coupling_eV": 0.54, "r²SCAN_gap_with_the_coupling_eV": 0.42, "valence_top_at": "near k = (0.29, 0.29, 0.29)", "conduction_bottom_at": "Γ", "valence_spin_splitting_meV": 1, "conduction_spin_splitting_meV": 0, "conduction_spin_splitting_coefficient_α_eV_Å": "under 0.05"}, "ground_state": {"method": "r²SCAN+rVV10", "program": "dft", "energy_above_hull_meV_per_atom": 59, "magnetic_order": "none"}, "notes_on_the_results": {"notes": ["Without the coupling, neither edge is a threefold level that lies clear of the other bands, so no split-off energy is given.", "Spins at the valence edge: the band's two branches lie within 1 meV of each other. The edge lies 0.198 Å⁻¹ from L, where time reversal makes them meet, and 27 meV higher than the band there. That is more than the splitting, so the edge has been moved by something else, and no linear coefficient describes it.", "Spins at the conduction edge: the band's two branches lie within 1 meV of each other. Near Γ they have no splitting that is linear in k, or one with a coefficient under 0.05 eV Å.", "The remaining notes are on the crystal's structure and ground state.", "The crystal lies 59 meV per atom above another structure of this formula, one built by analogy with a form of CuIn₅Te₈, in space group C2."]}, "run_times": {"this_property": ["r²SCAN single point, 2 runs (14 atoms): 10 s (3×3×3 k-mesh) and 18 s (5×5×5 k-mesh) on 4 vCPUs (Intel Xeon).", "r²SCAN single point with band energies, 3 runs (14 atoms, 4×4×4 k-mesh): from 23 s (bands at 11 k-points) to 36 s (bands at 33 k-points) on 4 vCPUs (Intel Xeon), summing to 88 s.", "r²SCAN+SOC single point with band energies (14 atoms, 4×4×4 k-mesh, with a search for the band edges over many further k-points): 38 s on 16 vCPUs (AMD EPYC).", "Together these used 18 vCPU-minutes."]}}